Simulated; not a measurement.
{"formula": "C6H18FeHgN4S5Sb2", "space_group": "P-1", "property": "refractive index and optical absorption", "method": {"name": "r²SCAN+rVV10 by independent particles, moved to HSE06's gap, without excitons, local fields, phonons or spin–orbit coupling", "program": "dft", "known_error": "We have no test on magnets, and in our tests on 54 other crystals with direct gaps over 1.2 eV, it missed the refractive index measured below the gap by 3% on average."}, "notes": ["HSE06 can open a false gap in a magnetic chalcogenide, pnictide or intermetallic compound of V, Cr, Fe, Co or Ni that is really a metal, or make a real gap far too wide: in one of our tests three times the measured one.", "The onsets share the error of HSE06's gap. In our tests on 44 magnetic insulators of 3d metals, HSE06 missed the measured gap, mostly an edge of absorption, by 0.7 eV on average, and was usually too wide.", "Coordinates of k are in the reciprocal axes of the conventional cell.", "The remaining notes are on the crystal's structure and ground state.", "Without a U, the gap in r²SCAN+rVV10 of a compound with moments on an open d shell can be several times too narrow.", "r²SCAN+rVV10 can choose the wrong magnetic order, or give one to a crystal that really has none."], "values": {"refractive_index_at_long_wavelengths": 2.1, "electronic_permittivity": 4.43, "refractive_index_at_589_nm": 2.19, "refractive_index_at_589_nm_by_polarisation": {"at 61° from a": 2.11, "at 26° from c": 2.15, "at 42° from a": 2.31}, "birefringence_at_long_wavelengths": 0.158, "birefringence_at_589_nm": 0.198, "abbe_number": null, "onset_of_direct_absorption_at_1_per_μm_eV": 3.12, "onset_above_band_gap_eV": 0.42, "onset_of_direct_absorption_at_10_per_μm_eV": 3.96, "direct_absorption_at_589_nm_per_μm": 0, "efficiency_of_an_ideal_solar_cell_0.5_μm_thick_by_direct_absorption_percent": 3.7}, "structure": {"cell": {"a": 7.328, "b": 10.441, "c": 12.285, "alpha": 68.87, "beta": 78.32, "gamma": 86.24}, "sites": [["N", "2i", 0.0013, 0.2702, 0.2858], ["N", "2i", 0.1482, 0.9508, 0.2597], ["N", "2i", 0.2162, 0.2133, 0.0875], ["N", "2i", 0.4865, 0.2185, 0.2162], ["H", "2i", -0.0089, 0.1076, 0.0769], ["H", "2i", 0.0066, 0.9353, 0.2845], ["H", "2i", 0.0411, 0.3595, -0.0136], ["H", "2i", 0.0475, 0.3587, 0.29], ["H", "2i", 0.1036, 0.768, 0.6423], ["H", "2i", 0.1625, 0.6081, 0.8388], ["H", "2i", 0.1491, 0.7851, 0.8172], ["H", "2i", 0.1471, 0.8838, 0.1145], ["H", "2i", 0.1713, 0.4206, 0.0648], ["H", "2i", 0.1877, 0.1207, 0.9629], ["H", "2i", 0.2064, 0.8652, 0.3118], ["H", "2i", 0.3572, 0.956, 0.1155], ["H", "2i", 0.3484, 0.6652, 0.9533], ["H", "2i", 0.4142, 0.3231, 0.9325], ["H", "2i", 0.4253, 0.8631, 0.7776], ["H", "2i", 0.4431, 0.4104, 0.0945], ["H", "2i", 0.4822, 0.1588, 0.0198], ["H", "2i", 0.4753, 0.7304, 0.7348], ["Hg", "2i", 0.1705, 0.3391, 0.7232], ["Fe", "2i", 0.216, 0.1288, 0.2897], ["Sb", "2i", 0.2941, 0.5749, 0.3708], ["Sb", "2i", 0.4301, 0.1761, 0.5304], ["C", "2i", 0.0691, 0.6963, 0.8255], ["C", "2i", 0.0925, 0.3326, 0.07], ["C", "2i", 0.1435, 0.1046, 0.0578], ["C", "2i", 0.2055, 0.9655, 0.1333], ["C", "2i", 0.4089, 0.252, 0.0243], ["C", "2i", 0.494, 0.6866, 0.9081], ["S", "2i", 0.1519, 0.6031, 0.1991], ["S", "2i", 0.1478, 0.35, 0.4972], ["S", "2i", 0.2546, 0.0153, 0.4868], ["S", "2i", 0.3242, 0.1009, 0.7461], ["S", "2i", 0.413, 0.5144, 0.7005]], "relaxed_in": "r²SCAN+rVV10", "starting_structure": "a measured one from the Crystallography Open Database"}, "ground_state": {"method": "r²SCAN+rVV10", "program": "dft", "energy_above_hull_meV_per_atom": 98, "magnetic_order": "antiferromagnetic"}, "notes_on_the_results": {"notes": ["Every transition is moved up by 1.66 eV, which makes the least direct gap 2.70 eV, as in HSE06. That is also its band gap.", "The transition across r²SCAN+rVV10's least direct gap, at a point near k = (0.23, −0.08, 0.26), is forbidden or nearly so: its Kane energy 2|p|²/m is under 0.01 eV. The first transition at that point whose mean Kane energy is 1 eV or more lies 2.26 eV higher.", "Direct absorption that is under 1 per μm, but can still matter in a thick piece, begins at the least direct gap of 2.70 eV.", "Some polarisation reaches 1 per μm at 2.95 eV, and at 3.89 eV all of them do, a spread of 0.94 eV. The first polarisation lies at 41° from c and the last at 51° from a, 80° apart. In between, the strongest absorption falls back to 1.4 per μm, at 3.08 eV.", "Up to 10 eV, the mean ε₂, smoothed by 0.1 eV, has peaks of 4.8 at 5.9 eV and 4.6 at 7.9 eV.", "The mean index rises by 0.0757 from 656 to 486 nm, for an Abbe number of 15.8, which doesn't count, since the crystal absorbs at or near those wavelengths.", "Sunlight (AM1.5G) offers 4.0 mA/cm² above the band gap of 2.70 eV, of which a film 500 nm thick on a mirror, with no reflection at its front, absorbs 1.7. With only the radiative loss of a perfect absorber with that gap, a film's efficiency would be 3.7%. That is as uncertain as the absorption near the edge.", "The shift exceeds the gap that it corrects, so the strength of the absorption near the edge is uncertain. Where that absorption is strong, the index is uncertain too, even at long wavelengths. In a magnet one shift for all transitions is crude, and those within an ion's own shell, which colour many such crystals, are missing. Local fields would lower the index and the absorption most for light polarised perpendicular to its layers. In our tests on four layered semiconductors, that index less the one within the layers was 0.2 to 0.6 too high, so a large birefringence may be half the real one, and a small one many times too small or of the wrong sign. If p, d or f levels of Hg and Sb form a band edge, spin–orbit coupling mixes them, which can brighten a weak or forbidden transition, though not one that parity forbids, and can shrink the spread between polarisations."]}, "run_times": {"this_property": ["HSE06 single point with band energies (74 atoms, 8 k-points, bands at 6 k-points, spin-polarised): 5.4 min on 32 vCPUs (Intel Xeon).", "r²SCAN+rVV10 single point with independent-particle optics (74 atoms, 48 k-points, 363 bands, k·p interpolation between the k-points, spin-polarised): 4.9 min on 16 vCPUs (AMD EPYC).", "r²SCAN+rVV10 single point with independent-particle optics (74 atoms, 48 k-points, 1 k-point for the optics, 101 empty bands, spin-polarised): 8.6 min on 16 vCPUs (AMD EPYC).", "Together these used 6.5 vCPU-hours."]}}